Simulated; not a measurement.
{"series": "Fluorite oxides with 2 W on cation sites and 1 cation vacancy, in a cell of 32 formula units, stress-free", "what_changes": "the host", "about": "These values are gathered from the members' own records, and the series may have further members that aren't given here. A pair of members is compared in the methods that have both. The methods disagree on it if two put it in opposite orders, each by more than any stated margin, and it's otherwise too close to tell if one is within that margin. Signs are counted likewise. A percentage is null where the mean size is within the margin. Agreement between methods doesn't show that they're right.", "quantities": [{"quantity": "the monoclinic (P2₁/c) phase's energy over the polar phase's, in meV per formula unit", "methods_and_checks": ["DFT, from structures that the learned potential PET-MAD proposed. Each semilocal functional has its own relaxations, and any other method is a single point on those of r²SCAN+rVV10. The nearest checks against measurements follow, for r²SCAN+rVV10. The tetragonal phase's energy over the monoclinic's at 0 K, against the heats of that change in hot HfO2 and ZrO2: 28% too high on 2 values (mark 30%); the change is 98% off. This missed our marks. Whether the dopants with which one lab found a high remanent polarisation (Y, La, Sr, Ba, Nd, Sm and Er) favour polar over monoclinic HfO2, at 6.25%, more than those with a low one (Al, Ga, In, Mg, Co and Ni): 42 of 42 pairs go the right way. This met our marks. The order within either group wasn't tested. Which way HfO2's phases move with more Y, Sr, Ba, Mg or Ce, against experiment: 5 of 6 go the right way. This met our marks. The wrong one is Mg's."], "members": [{"member": "Hf0.5Zr0.5O2", "r²SCAN+rVV10": -30.8, "r²SCAN": -46.7, "PBEsol": -48.4, "LDA": -36.3, "HSE06": -57.9}, {"member": "HfO2", "r²SCAN+rVV10": -46.4, "r²SCAN": -61.6, "PBEsol": -61.7, "LDA": -51.2, "HSE06": -69.8}], "agreement": {"margin": 2.0, "all methods": {"on_each_member's_sign": {"agree": 2, "disagree": 0}, "on_each_pair's_order": {"agree": 1, "disagree": 0}}, "r²SCAN against r²SCAN+rVV10": {"on_each_member's_sign": {"agree": 2, "disagree": 0}, "on_each_pair's_order": {"agree": 1, "disagree": 0}, "mean_difference": -15.6, "mean_absolute_difference_as_percent_of_the_mean_size": 40.3, "mean_absolute_difference_in_changes_between_members_as_percent_of_their_mean_size": 4.5}, "PBEsol against r²SCAN+rVV10": {"on_each_member's_sign": {"agree": 2, "disagree": 0}, "on_each_pair's_order": {"agree": 1, "disagree": 0}, "mean_difference": -16.5, "mean_absolute_difference_as_percent_of_the_mean_size": 42.6, "mean_absolute_difference_in_changes_between_members_as_percent_of_their_mean_size": 14.7}, "LDA against r²SCAN+rVV10": {"on_each_member's_sign": {"agree": 2, "disagree": 0}, "on_each_pair's_order": {"agree": 1, "disagree": 0}, "mean_difference": -5.15, "mean_absolute_difference_as_percent_of_the_mean_size": 13.3, "mean_absolute_difference_in_changes_between_members_as_percent_of_their_mean_size": 4.5}, "HSE06 against r²SCAN+rVV10": {"on_each_member's_sign": {"agree": 2, "disagree": 0}, "on_each_pair's_order": {"agree": 1, "disagree": 0}, "mean_difference": -25.2, "mean_absolute_difference_as_percent_of_the_mean_size": 65.4, "mean_absolute_difference_in_changes_between_members_as_percent_of_their_mean_size": 23.7}}}, {"quantity": "the tetragonal (P4₂/nmc) phase's energy over the polar phase's, in meV per formula unit", "methods_and_checks": ["DFT, from structures that the learned potential PET-MAD proposed. Each semilocal functional has its own relaxations, and any other method is a single point on those of r²SCAN+rVV10. The nearest checks against measurements follow, for r²SCAN+rVV10. The tetragonal phase's energy over the monoclinic's at 0 K, against the heats of that change in hot HfO2 and ZrO2: 28% too high on 2 values (mark 30%); the change is 98% off. This missed our marks. Whether the dopants with which one lab found a high remanent polarisation (Y, La, Sr, Ba, Nd, Sm and Er) favour polar over monoclinic HfO2, at 6.25%, more than those with a low one (Al, Ga, In, Mg, Co and Ni): 42 of 42 pairs go the right way. This met our marks. The order within either group wasn't tested. Which way HfO2's phases move with more Y, Sr, Ba, Mg or Ce, against experiment: 5 of 6 go the right way. This met our marks. The wrong one is Mg's."], "members": [{"member": "Hf0.5Zr0.5O2", "note": "Its own record lists a doubt. The cell that is listed as tetragonal is so only on average. It has distorted with the cell's own period, and only 59% of the Hf and Zr that could have eight bonds keep them. An undistorted tetragonal phase would lie higher.", "r²SCAN+rVV10": 17.2, "r²SCAN": 13.3, "PBEsol": 16.2, "LDA": 16.7, "HSE06": 8.3}, {"member": "HfO2", "note": "Its own record lists a doubt. The cell that is listed as tetragonal is so only on average. It has distorted with the cell's own period, and only 45% of the Hf and Zr that could have eight bonds keep them. An undistorted tetragonal phase would lie higher. In r²SCAN, the tetragonal phase distorted past our own limits for counting it as that phase.", "r²SCAN+rVV10": 30.6, "PBEsol": 27.3, "LDA": 33.0, "HSE06": 16.5}], "agreement": {"margin": 2.0, "all methods": {"on_each_member's_sign": {"agree": 2, "disagree": 0}, "on_each_pair's_order": {"agree": 1, "disagree": 0}}, "PBEsol against r²SCAN+rVV10": {"on_each_member's_sign": {"agree": 2, "disagree": 0}, "on_each_pair's_order": {"agree": 1, "disagree": 0}, "mean_difference": -2.15, "mean_absolute_difference_as_percent_of_the_mean_size": 9.0, "mean_absolute_difference_in_changes_between_members_as_percent_of_their_mean_size": 17.2}, "LDA against r²SCAN+rVV10": {"on_each_member's_sign": {"agree": 2, "disagree": 0}, "on_each_pair's_order": {"agree": 1, "disagree": 0}, "mean_difference": 0.95, "mean_absolute_difference_as_percent_of_the_mean_size": 6.1, "mean_absolute_difference_in_changes_between_members_as_percent_of_their_mean_size": 21.6}, "HSE06 against r²SCAN+rVV10": {"on_each_member's_sign": {"agree": 2, "disagree": 0}, "on_each_pair's_order": {"agree": 1, "disagree": 0}, "mean_difference": -11.5, "mean_absolute_difference_as_percent_of_the_mean_size": 48.1, "mean_absolute_difference_in_changes_between_members_as_percent_of_their_mean_size": 38.8}}}, {"quantity": "the polar phase's gap, in eV", "methods_and_checks": ["DFT, from structures that the learned potential PET-MAD proposed. Each semilocal functional has its own relaxations, and any other method is a single point on those of r²SCAN+rVV10. The gap counts a defect's level. The nearest checks against measurements follow. The HSE06 gap, against a film of Hf0.5Zr0.5O2: 6% too high on 1 value (mark 10%). This met our marks."], "members": [{"member": "Hf0.5Zr0.5O2", "r²SCAN+rVV10": 2.85, "r²SCAN": 2.84, "PBEsol": 2.49, "LDA": 2.47, "HSE06": 3.9}, {"member": "HfO2", "r²SCAN+rVV10": 2.77, "r²SCAN": 2.76, "PBEsol": 2.42, "LDA": 2.4, "HSE06": 3.83}], "agreement": {"margin": 0.03, "all methods": {"on_each_member's_sign": {"agree": 2, "disagree": 0}, "on_each_pair's_order": {"agree": 1, "disagree": 0}}, "r²SCAN against r²SCAN+rVV10": {"on_each_member's_sign": {"agree": 2, "disagree": 0}, "on_each_pair's_order": {"agree": 1, "disagree": 0}, "mean_difference": -0.01, "mean_absolute_difference_as_percent_of_the_mean_size": 0.4, "mean_absolute_difference_in_changes_between_members_as_percent_of_their_mean_size": 0.0}, "PBEsol against r²SCAN+rVV10": {"on_each_member's_sign": {"agree": 2, "disagree": 0}, "on_each_pair's_order": {"agree": 1, "disagree": 0}, "mean_difference": -0.355, "mean_absolute_difference_as_percent_of_the_mean_size": 12.6, "mean_absolute_difference_in_changes_between_members_as_percent_of_their_mean_size": 12.5}, "LDA against r²SCAN+rVV10": {"on_each_member's_sign": {"agree": 2, "disagree": 0}, "on_each_pair's_order": {"agree": 1, "disagree": 0}, "mean_difference": -0.375, "mean_absolute_difference_as_percent_of_the_mean_size": 13.3, "mean_absolute_difference_in_changes_between_members_as_percent_of_their_mean_size": 12.5}, "HSE06 against r²SCAN+rVV10": {"on_each_member's_sign": {"agree": 2, "disagree": 0}, "on_each_pair's_order": {"agree": 1, "disagree": 0}, "mean_difference": 1.05, "mean_absolute_difference_as_percent_of_the_mean_size": 37.5, "mean_absolute_difference_in_changes_between_members_as_percent_of_their_mean_size": 12.5}}}, {"quantity": "the barrier to uniform reversal by the tetragonal structure, in meV per formula unit", "methods_and_checks": ["DFT, from structures that the learned potential PET-MAD proposed. Each semilocal functional has its own relaxations, and any other method is a single point on those of r²SCAN+rVV10. A barrier is its top over the starting state, so it leaves out the larger climb from any lower structure on the way. Barriers have no measured values. The nearest checks against measurements follow, for r²SCAN+rVV10. The steepest slope of a uniform reversal's energy against its polarisation, on the route where it's least, against the coercive fields along c of (111) HfO2 films with Ce, Y or Zr: 7.7 times as large on 5 values (mark 50%). This missed our marks. Films switch by nuclei and moving walls."], "members": [{"member": "Hf0.5Zr0.5O2", "r²SCAN+rVV10": 49.3, "r²SCAN": 46.6, "PBEsol": 47.0, "LDA": 43.5, "HSE06": 43.2}, {"member": "HfO2", "r²SCAN+rVV10": 66.0, "r²SCAN": 61.8, "PBEsol": 61.6, "LDA": 61.0, "HSE06": 55.8}], "agreement": {"margin": 2.0, "all methods": {"on_each_member's_sign": {"agree": 2, "disagree": 0}, "on_each_pair's_order": {"agree": 1, "disagree": 0}}, "r²SCAN against r²SCAN+rVV10": {"on_each_member's_sign": {"agree": 2, "disagree": 0}, "on_each_pair's_order": {"agree": 1, "disagree": 0}, "mean_difference": -3.45, "mean_absolute_difference_as_percent_of_the_mean_size": 6.0, "mean_absolute_difference_in_changes_between_members_as_percent_of_their_mean_size": 9.0}, "PBEsol against r²SCAN+rVV10": {"on_each_member's_sign": {"agree": 2, "disagree": 0}, "on_each_pair's_order": {"agree": 1, "disagree": 0}, "mean_difference": -3.35, "mean_absolute_difference_as_percent_of_the_mean_size": 5.8, "mean_absolute_difference_in_changes_between_members_as_percent_of_their_mean_size": 12.6}, "LDA against r²SCAN+rVV10": {"on_each_member's_sign": {"agree": 2, "disagree": 0}, "on_each_pair's_order": {"agree": 1, "disagree": 0}, "mean_difference": -5.4, "mean_absolute_difference_as_percent_of_the_mean_size": 9.4, "mean_absolute_difference_in_changes_between_members_as_percent_of_their_mean_size": 4.8}, "HSE06 against r²SCAN+rVV10": {"on_each_member's_sign": {"agree": 2, "disagree": 0}, "on_each_pair's_order": {"agree": 1, "disagree": 0}, "mean_difference": -8.15, "mean_absolute_difference_as_percent_of_the_mean_size": 14.1, "mean_absolute_difference_in_changes_between_members_as_percent_of_their_mean_size": 24.6}}}, {"quantity": "the barrier to uniform reversal across the cation planes, in meV per formula unit", "methods_and_checks": ["DFT, from structures that the learned potential PET-MAD proposed. Each semilocal functional has its own relaxations, and any other method is a single point on those of r²SCAN+rVV10. A barrier is its top over the starting state, so it leaves out the larger climb from any lower structure on the way. Barriers have no measured values. The nearest checks against measurements follow, for r²SCAN+rVV10. The steepest slope of a uniform reversal's energy against its polarisation, on the route where it's least, against the coercive fields along c of (111) HfO2 films with Ce, Y or Zr: 7.7 times as large on 5 values (mark 50%). This missed our marks. Films switch by nuclei and moving walls."], "members": [{"member": "Hf0.5Zr0.5O2", "r²SCAN+rVV10": 143.6, "r²SCAN": 155.3, "PBEsol": 143.9, "LDA": 140.6, "HSE06": 169.4}, {"member": "HfO2", "r²SCAN+rVV10": 155.9, "r²SCAN": 168.0, "PBEsol": 155.1, "LDA": 151.9, "HSE06": 180.6}], "agreement": {"margin": 2.0, "all methods": {"on_each_member's_sign": {"agree": 2, "disagree": 0}, "on_each_pair's_order": {"agree": 1, "disagree": 0}}, "r²SCAN against r²SCAN+rVV10": {"on_each_member's_sign": {"agree": 2, "disagree": 0}, "on_each_pair's_order": {"agree": 1, "disagree": 0}, "mean_difference": 11.9, "mean_absolute_difference_as_percent_of_the_mean_size": 7.9, "mean_absolute_difference_in_changes_between_members_as_percent_of_their_mean_size": 3.3}, "PBEsol against r²SCAN+rVV10": {"on_each_member's_sign": {"agree": 2, "disagree": 0}, "on_each_pair's_order": {"agree": 1, "disagree": 0}, "mean_difference": -0.25, "mean_absolute_difference_as_percent_of_the_mean_size": 0.4, "mean_absolute_difference_in_changes_between_members_as_percent_of_their_mean_size": 8.9}, "LDA against r²SCAN+rVV10": {"on_each_member's_sign": {"agree": 2, "disagree": 0}, "on_each_pair's_order": {"agree": 1, "disagree": 0}, "mean_difference": -3.5, "mean_absolute_difference_as_percent_of_the_mean_size": 2.3, "mean_absolute_difference_in_changes_between_members_as_percent_of_their_mean_size": 8.1}, "HSE06 against r²SCAN+rVV10": {"on_each_member's_sign": {"agree": 2, "disagree": 0}, "on_each_pair's_order": {"agree": 1, "disagree": 0}, "mean_difference": 25.2, "mean_absolute_difference_as_percent_of_the_mean_size": 16.9, "mean_absolute_difference_in_changes_between_members_as_percent_of_their_mean_size": 8.9}}}, {"quantity": "the barrier on the lowest free path found, in meV per formula unit", "methods_and_checks": ["DFT, from structures that the learned potential PET-MAD proposed. Each semilocal functional has its own relaxations, and any other method is a single point on those of r²SCAN+rVV10. A barrier is its top over the starting state, so it leaves out the larger climb from any lower structure on the way. On a free path the rows of atoms needn't reverse in step, so its barrier depends on the cell's size. The main method is r²SCAN+rVV10. The other methods have only the saddle that is highest in the main one. Barriers have no measured values. The nearest checks against measurements follow, for r²SCAN+rVV10. The steepest slope of a uniform reversal's energy against its polarisation, on the route where it's least, against the coercive fields along c of (111) HfO2 films with Ce, Y or Zr: 7.7 times as large on 5 values (mark 50%). This missed our marks. Films switch by nuclei and moving walls."], "members": [{"member": "Hf0.5Zr0.5O2", "r²SCAN+rVV10": 33.1, "r²SCAN": 31.9, "PBEsol": 31.2, "LDA": 27.1, "HSE06": 27.9}, {"member": "HfO2", "note": "Its own record lists a doubt. In r²SCAN and LDA no saddle was found near the free path's top, so it has no value there.", "r²SCAN+rVV10": 50.6, "PBEsol": 46.5}]}, {"quantity": "the polarisation that reverses by the tetragonal structure, in μC/cm²", "methods_and_checks": ["DFT, from structures that the learned potential PET-MAD proposed. Each semilocal functional has its own relaxations, and any other method is a single point on those of r²SCAN+rVV10. The nearest checks against measurements follow, for r²SCAN+rVV10. The polarisation by the tetragonal route, against spontaneous ones inferred from Y-doped HfO2 films: 12% off on 3 values (mark 20%). This met our marks. That polarisation, against √3 times the remanent one of (111) HfO2 films with Ce, Y or Zr: 2.1 times as large on 5 values (mark 20%); the changes are 46% off; 2 of 2 go the right way. This missed our marks. A remanent value counts only the part of a film that is polar and switches."], "members": [{"member": "Hf0.5Zr0.5O2", "r²SCAN+rVV10": 54.3, "r²SCAN": 51.4, "PBEsol": 54.9, "LDA": 57.6}, {"member": "HfO2", "r²SCAN+rVV10": 54.1, "r²SCAN": 51.4, "PBEsol": 54.5, "LDA": 57.3}], "agreement": {"margin": 0.3, "all methods": {"on_each_member's_sign": {"agree": 2, "disagree": 0}, "on_each_pair's_order": {"agree": 0, "disagree": 0, "too_close_to_tell": 1}}, "r²SCAN against r²SCAN+rVV10": {"on_each_member's_sign": {"agree": 2, "disagree": 0}, "on_each_pair's_order": {"agree": 0, "disagree": 0, "too_close_to_tell": 1}, "mean_difference": -2.8, "mean_absolute_difference_as_percent_of_the_mean_size": 5.2, "mean_absolute_difference_in_changes_between_members_as_percent_of_their_mean_size": null}, "PBEsol against r²SCAN+rVV10": {"on_each_member's_sign": {"agree": 2, "disagree": 0}, "on_each_pair's_order": {"agree": 0, "disagree": 0, "too_close_to_tell": 1}, "mean_difference": 0.5, "mean_absolute_difference_as_percent_of_the_mean_size": 0.9, "mean_absolute_difference_in_changes_between_members_as_percent_of_their_mean_size": null}, "LDA against r²SCAN+rVV10": {"on_each_member's_sign": {"agree": 2, "disagree": 0}, "on_each_pair's_order": {"agree": 0, "disagree": 0, "too_close_to_tell": 1}, "mean_difference": 3.25, "mean_absolute_difference_as_percent_of_the_mean_size": 6.0, "mean_absolute_difference_in_changes_between_members_as_percent_of_their_mean_size": null}}}, {"quantity": "the polarisation that reverses across the cation planes, in μC/cm²", "methods_and_checks": ["DFT, from structures that the learned potential PET-MAD proposed. Each semilocal functional has its own relaxations, and any other method is a single point on those of r²SCAN+rVV10. The nearest checks against measurements follow, for r²SCAN+rVV10. The polarisation by the tetragonal route, against spontaneous ones inferred from Y-doped HfO2 films: 12% off on 3 values (mark 20%). This met our marks. That polarisation, against √3 times the remanent one of (111) HfO2 films with Ce, Y or Zr: 2.1 times as large on 5 values (mark 20%); the changes are 46% off; 2 of 2 go the right way. This missed our marks. A remanent value counts only the part of a film that is polar and switches."], "members": [{"member": "Hf0.5Zr0.5O2", "r²SCAN+rVV10": 67.2, "r²SCAN": 69.3, "PBEsol": 66.9, "LDA": 66.3}, {"member": "HfO2", "r²SCAN+rVV10": 68.4, "r²SCAN": 70.3, "PBEsol": 68.1, "LDA": 67.3}], "agreement": {"margin": 0.3, "all methods": {"on_each_member's_sign": {"agree": 2, "disagree": 0}, "on_each_pair's_order": {"agree": 1, "disagree": 0}}, "r²SCAN against r²SCAN+rVV10": {"on_each_member's_sign": {"agree": 2, "disagree": 0}, "on_each_pair's_order": {"agree": 1, "disagree": 0}, "mean_difference": 2.0, "mean_absolute_difference_as_percent_of_the_mean_size": 2.9, "mean_absolute_difference_in_changes_between_members_as_percent_of_their_mean_size": 16.7}, "PBEsol against r²SCAN+rVV10": {"on_each_member's_sign": {"agree": 2, "disagree": 0}, "on_each_pair's_order": {"agree": 1, "disagree": 0}, "mean_difference": -0.3, "mean_absolute_difference_as_percent_of_the_mean_size": 0.4, "mean_absolute_difference_in_changes_between_members_as_percent_of_their_mean_size": 0.0}, "LDA against r²SCAN+rVV10": {"on_each_member's_sign": {"agree": 2, "disagree": 0}, "on_each_pair's_order": {"agree": 1, "disagree": 0}, "mean_difference": -1.0, "mean_absolute_difference_as_percent_of_the_mean_size": 1.5, "mean_absolute_difference_in_changes_between_members_as_percent_of_their_mean_size": 16.7}}}]}